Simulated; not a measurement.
{"formula": "Zr2SbSe2", "space_group": "R-3m", "property": "optical response and colour of a metal", "method": {"name": "r²SCAN+rVV10", "program": "dft", "known_error": "In our tests on 21 metals, its reflectance near 633 nm missed the measured one by 4 percentage points in the median, but by 19 to 28 in copper, TiN and AuAl₂, and in an earlier test by 38 in VN."}, "notes": ["The spectrum is that of independent particles, without local fields or spin–orbit coupling. The free electrons' damping isn't calculated, but taken as 0.1 eV. The transitions between bands are smeared by 0.1 eV, and their lifetimes, which would smooth peaks and dips, are left out.", "A reflectance is a flat surface's at normal incidence, and the colour is that of its mirror reflection in daylight. They and ε are means over polarisations. The film is free-standing and has that mean ε, and the sunlight is AM1.5G. The sphere is far smaller than the wavelength, and a value for a range is a mean over photon energy. The dip is the lowest clear local minimum from 390 to 750 nm, and its place is only rough.", "Local fields would change ε most for light polarised perpendicular to its layers.", "The lowest plasmon is taken as the first energy at which ε₁ rises through zero with an ε₂ under 2, or under 5 if that zero is sharp. The strongest peak of energy loss can lie far higher. Over 8 eV ε₁ often grazes zero, so the plasmon can be many eV wide, and another zero could have counted. Its energy hasn't been tested against measurement."], "structure": {"cell": {"a": 3.904, "c": 28.926}, "sites": [["Zr", "6c", 0, 0, 0.3968], ["Sb", "3a", 0, 0, 0], ["Se", "6c", 0, 0, 0.2187]], "relaxed_in": "r²SCAN+rVV10", "starting_structure": "a guess, made by putting other elements into a structure that a learned potential had relaxed, and scaling its cell"}, "values": {"unscreened_plasma_energy_of_free_electrons_eV": 2.81, "least_unscreened_plasma_energy_over_polarisations_eV": 0.95, "polarisation_of_plasmon_and_onset": "across c", "lowest_plasmon_eV": 17.93, "interband_onset_eV": null, "reflectance_percent": {"450 nm": 36, "550 nm": 38, "633 nm": 37, "650 nm": 36}, "permittivity_at_633_nm": {"ε1": 7.3, "ε2": 9.7}, "dip_in_reflectance": {"wavelength_nm": 400, "reflectance_percent": 30}, "interband_ε2": {"0.5 eV": 27, "0.75 eV": 24, "1 eV": 13, "1.25 eV": 10, "1.5 eV": 9.0, "2 eV": 9.7, "3 eV": 7.9, "5 eV": 7.9}, "colour_CIELAB": {"L*": 68, "a*": -1, "b*": 1, "C*": 2}, "sunlight_absorbed_by_an_opaque_piece_percent": 60, "daylight_through_a_10_nm_film_percent": 40, "width_of_hyperbolic_range_eV": 0.06, "absorption_of_a_small_sphere_in_water_um2_per_um3": {"400 to 700 nm": 14, "700 to 1350 nm": 7.9}, "mean_interband_ε2_from_800_to_2500_nm": 16}, "ground_state": {"method": "r²SCAN+rVV10", "program": "dft", "energy_above_hull_meV_per_atom": 140, "magnetic_order": "none"}, "notes_on_the_results": {"notes": ["The free electrons' plasma energy is 2.81 eV (3.4 across c and 1.0 along c). The plasmon is given for light polarised across c, where the crystal conducts best. That polarisation's ε₁ first rises through zero at 1.04 eV, but with an ε₂ of 16 that is too damped to count as a plasmon. The lowest zero that is sharp, or has little loss, is the plasmon at 17.93 eV.", "Up to 8 eV, the mean ε₂ of the transitions between bands has local peaks of 27 at 0.6 eV, 14 at 4.1 eV and 7.6 at 7.5 eV. For light polarised across c, the ε₂ of the transitions between bands is already over 1 at 0.3 eV, the lowest energy that is looked at, so no onset is given. A clear window, in which it stays under 1 just above the plasmon, is looked for only where the plasmon lies under 5 eV.", "At 633 nm, depending on the polarisation, it reflects 39% across c and 33% along c, a contrast of 6 points.", "Between 0.5 and 5 eV, a small sphere of it in water absorbs with its most prominent peak at 2.98 eV, where its cross-section for each volume is 21 μm² per μm³ and ε is 3.2 + 8.1i for the polarisation that absorbs most. By 5 eV that cross-section has risen further, to 61. The sphere's plasmon needs ε₁ near −3.5 and a small ε₂.", "From 0.3 eV, the lowest energy that is looked at, to 0.36 eV the crystal is hyperbolic: ε₁ is negative for one polarisation and positive for another, and in both larger in size than ε₂. The loss matters least at 0.30 eV, where ε is −71 + 45i across c and 28 + 8.1i along c. Its upper end is set by the negative ε₁, and just beyond it ε is −34 + 37i across c."]}, "run_times": {"this_property": ["r²SCAN+rVV10 single point with independent-particle optics (5 atoms, 578 k-points, 289-point k-mesh for the optics, 82 bands, k·p interpolation between the k-points): 31 s on 4 vCPUs (AMD EPYC)."]}}